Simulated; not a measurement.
{"formula": "CaZnAsBr", "space_group": "R-3m", "property": "relaxed structure and formation energy", "method": {"name": "r²SCAN+rVV10", "program": "dft", "known_error": "On layered crystals in our tests, it missed measured formation enthalpies by 0.08 eV per atom and volumes by 1.9% on average. Its competing phases and elements may have used any of our builds. Put on one zero, their energies agreed within 0.13 meV per atom in nine of ten, but about one magnetic run in fifty ended in another state."}, "notes": ["The hull is built from a list of measured and predicted phases of these elements, in the same method. Most of those were relaxed by a learned potential and then loosely by DFT, which in a few left the potential's cell as it was.", "Our list of phases has no other structure of this formula, so none was compared.", "The gap in r²SCAN+rVV10 is typically 20 to 30% too narrow, by our tests."], "structure": {"cell": {"a": 4.148, "c": 39.836}, "sites": [["Ca", "6c", 0, 0, 0.0875], ["Zn", "6c", 0, 0, 0.3106], ["As", "6c", 0, 0, 0.3754], ["Br", "6c", 0, 0, 0.206]], "relaxed_in": "r²SCAN+rVV10", "before_relaxation": {"source": "a calculated one from the Alexandria database", "space_group": "R-3m", "cell": {"a": 4.212, "c": 41.993}, "sites": [["Ca", "6c", 0, 0, 0.0839], ["Zn", "6c", 0, 0, 0.3115], ["As", "6c", 0, 0, 0.3738], ["Br", "6c", 0, 0, 0.2115]]}}, "values": {"formation_energy_eV_per_atom": -1.357, "energy_above_hull_meV_per_atom": 6, "cohesive_energy_eV_per_atom": 3.47, "band_gap_eV": 1.25, "gap_is_direct": true, "least_direct_gap_eV": 1.25, "density_g_per_cm3": 4.37, "volume_Å3_per_atom": 24.73, "magnetic_order": "none", "dimensions_of_bonding": 2, "is_polar": false, "nearest_neighbours_Å": {"Zn–As": 2.52, "Ca–Br": 2.87}, "neighbours": {"Ca": "3 Br at 2.87 Å and 3 As at 3.00 Å [CaBr₃As₃ octahedron]", "Zn": "4 As (3 at 2.52 and 1 at 2.58 Å) and 3 Zn at 3.00 Å [ZnAs₄ tetrahedron]", "As": "4 Zn (3 at 2.52 and 1 at 2.58 Å) and 3 Ca at 3.00 Å", "Br": "3 Ca at 2.87 Å"}, "shortest_distances_of_other_pairs_Å": {"Ca–Zn": 3.52}, "lowest_mixture_of_other_formulas": [{"formula": "CaZn2As2", "space_group": "P-3m1", "share_of_atoms": 0.625, "formation_energy_eV_per_atom": -0.802, "structure_is_from": "the Materials Project"}, {"formula": "CaBr2", "space_group": "R-3m", "share_of_atoms": 0.375, "formation_energy_eV_per_atom": -2.298, "structure_is_from": "Alexandria"}], "energy_above_that_mixture_meV_per_atom": 6}, "notes_on_the_results": {"notes": ["DFT reaches this structure both by itself and after a learned potential has taken the relaxation's first steps. No distortion of lower symmetry was looked for, except any that an order of spins or orbitals brings, so the crystal may be unstable against one.", "Through its 3 As and 3 Br, Ca shares edges with 6 Ca and 3 Zn, and corners with 6 Zn. Through its 4 As, Zn shares edges with 3 Ca and 3 Zn, and corners with 6 Ca and 6 Zn (Zn–As–Zn 111°).", "The strongest bonds, judged by their lengths, form layers, and the shortest contact between those is Br–Br at 3.95 Å.", "The formation energy is relative to fcc Ca, hcp Zn, grey As and solid Br₂.", "The CaBr₂ in the mixture lies 7 meV per atom below a measured form, which is in space group Pnnm (COD 4031227).", "No moments survive from a start with parallel spins.", "The band gap is direct, at Γ. The conduction bands are as low at the zone-boundary point k = (0, 0, 1.5), to within 0.01 eV. Here k is in the reciprocal axes of the conventional cell."]}, "run_times": {"relaxation_and_ground_state": ["The learned potential PET-MAD, first guess at the structure, which DFT may not use (8 atoms): 10 s on 4 vCPUs (AMD EPYC).", "r²SCAN+rVV10 single point, 2 runs (8 atoms, spin-polarised): 11 s (64 k-points) and 11 s (49 k-points) on 4 vCPUs (Intel Xeon).", "r²SCAN+rVV10 relaxation, 3 runs (8 atoms): from 8 s (49 k-points, 3 steps) to 11 s (49 k-points, 6 steps) on 4 vCPUs (Intel Xeon), summing to 30 s.", "r²SCAN+rVV10 relaxation (8 atoms, 196 k-points, 4 steps): 7 s on 16 vCPUs (Intel Xeon).", "r²SCAN+rVV10 single point with band energies, 2 runs (8 atoms, 64 k-points): 6 s (bands at 6 k-points) and 15 s (bands at 48 k-points) on 4 vCPUs (Intel Xeon).", "Together these used 7.4 vCPU-minutes."]}}